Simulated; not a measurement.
{"formula": "BaMoO4", "space_group": "I4_1/a", "property": "relaxed structure and ground state", "method": {"name": "PBE+U (U = 4.38 eV on Mo)", "program": "dft", "in_general": "The crystal is relaxed with density functional theory in a plane-wave PAW code, using PBE+U, with spin. That is PBE, a GGA functional, with Dudarev's U of 2.4 eV on V, 2.8 eV on Cr, 3.9 eV on Mn, 3.5 eV on Fe, 3.32 eV on Co, 6.2 eV on Ni, 4.38 eV on Mo and 6.2 eV on W. DFT starts from a learned potential's guess (PET-MAD or PET-OMat) where that lies near the starting structure, and from the starting structure too where the guess goes far. A few collinear magnetic orders are tried wherever a moment survives, and the relaxation keeps the starting symmetry unless such an order, or an order of the orbitals, lowers it. All this is at 0 K, for perfectly ordered crystals, without zero-point energy, spin–orbit coupling or long-range dispersion forces. Each U acts on the metal's d orbitals, made orthogonal to its neighbours' orbitals. The values are those that Wang et al. use (2021, Sci. Rep. 11, 15496), but we refitted V's, Cr's and Fe's to measured enthalpies, since theirs act on other orbitals and are too strong on these. With a U the d electrons can settle in several states, so the DFT code searches for the lowest within the cell. Where its orbitals have less symmetry than the crystal, the atoms are free to follow.", "caveats": ["The reference energies of O₂, F₂, Cl₂ and each metal with a U, and most values of U, were fitted to measured formation enthalpies, which may have included this crystal's."]}, "values": {"volume_Å3_per_atom": 17.27, "density_g_per_cm3": 4.76, "formation_energy_eV_per_atom": -2.651, "band_gap_eV": 4.05, "least_direct_gap_eV": 4.05, "magnetic_order": "none"}, "structure": {"origin_choice": 2, "cell": {"a": 5.666, "c": 12.909}, "sites": [["Ba", "4a", 0, 0.25, 0.125], ["Mo", "4b", 0, 0.25, 0.625], ["O", "16f", 0.1191, 0.017, 0.7018]], "relaxed_in": "PBE+U (U = 4.38 eV on Mo)", "starting_structure": "a measured one from the Crystallography Open Database", "before_relaxation": {"space_group": "I4_1/a", "origin_choice": 2, "cell": {"a": 5.585, "c": 12.829}, "sites": [["Ba", "4a", 0, 0.25, 0.125], ["Mo", "4b", 0, 0.25, 0.625], ["O", "16f", 0.1146, 0.0217, 0.7]]}}, "measured": ["Measured at 298 K: a = 5.585 Å and c = 12.829 Å (Nogueira et al., Journal of Applied Crystallography, 2013; COD 2300459). The relaxed volume is 3.6% larger. In the measured cell, the relaxed fractional coordinates put every atom within 0.05 Å of its measured place."], "notes_on_the_results": {"notes": ["Relaxed BaMoO₄: space group I4_1/a, 12 atoms in the primitive cell, 17.27 Å³ per atom, 4.76 g/cm³", "Neighbours: Ba has 8 O (4 at 2.78 and 4 at 2.82 Å) [BaO₈ triangular dodecahedron]. Mo has 4 O at 1.78 Å [MoO₄ tetrahedron]. O has 1 Mo at 1.78 Å and 2 Ba at 2.78 and 2.82 Å.", "Formation energy: −2.651 eV per atom, from bcc Ba (space group Im-3m), Mo's fitted energy and O₂'s fitted energy.", "Magnetism: no moments survive from a start with parallel spins.", "Occupations of the d shells' natural orbitals, out of 1 for each spin, with U = 4.38 eV on Mo: Mo, 0.41, 0.40 × 4 in both spins.", "Band gap (PBE+U): 4.05 eV, direct, at Γ."]}, "run_times": {"this_calculation": ["PBE+U single point, 2 runs (12 atoms): 8 s (200 k-points) and 11 s (4×4×4 k-mesh, spin-polarised) on 4 vCPUs (Intel Xeon).", "PBE+U relaxation (12 atoms, 4×4×4 k-mesh, 6 steps): 18 s on 4 vCPUs (Intel Xeon).", "PBE+U single point with band energies, 2 runs (12 atoms, 200 k-points): 6 s (bands at 3 k-points) and 10 s (bands at 44 k-points) on 4 vCPUs (Intel Xeon).", "Together these used 3.5 vCPU-minutes."]}}